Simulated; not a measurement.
{"formula": "Sr2ZnBiP", "space_group": "P2_1/m", "property": "point defect", "of": {"defect": "Bi vacancy"}, "method": {"name": "r²SCAN+rVV10 supercell at one k-point, searched from several starting structures in PBEsol, corrected for its size, and set against HSE06's band edges", "program": "VASP 6.6.1, with our DFT code for the band edges and the permittivity, and pydefect 0.10.1 for the correction", "known_error": "Seven anion vacancies' levels were 0.6 eV from measured ones on average; formation energies were 0.5 eV off for Schottky and Frenkel pairs, nearly all in halides, and a like calculation of neutral oxygen vacancies was 0.8 eV off."}, "notes": ["Charges from +3 to +1 were calculated, in a supercell of 50 atoms whose images lie 11.2 Å apart. There, at one mean-value k-point, away from Γ, VASP relaxed seven defect structures with PBEsol, and then, with r²SCAN+rVV10, the best at each charge that the defect held. A relaxation stops, often at its first step in the second functional, once it is predicted to gain under 4 meV more in the first or 8 meV in the second, and that gain is counted. One that runs out of steps may have up to 50 meV left. The size correction (after Kumagai and Oba) uses a static permittivity of 13 to 20 by axis.", "The remaining notes are on the crystal's structure and ground state.", "Without spin–orbit coupling, the gap in r²SCAN+rVV10 of a compound of Pb, Bi or Po can be far wider than the real one, as it is in PbTe and Bi₂Te₃.", "With spin–orbit coupling a gap in r²SCAN+rVV10 is usually too narrow, so it needn't be nearer the real one than the gap without."], "caution": "Some of these results are doubtful; see the notes after them.", "values": {"host_band_gap_eV": 0.84, "stable_charges": null, "transition_levels": [{"charges": "+1/0", "above_valence_band_eV": null, "below_conduction_band_eV": null}], "formation_energy_with_fermi_level_at_valence_band_top_eV": {"+3": 2.85, "+2": 2.39, "+1": 2.15, "0": 2.98}, "formation_energy_with_fermi_level_in_mid_gap_eV": 2.57, "growth_for_these_energies": {"favours_the_defect": "most", "chemical_potentials_from_elements_at_0_K_eV": {"Bi": -0.58}, "in_equilibrium_with": ["solid Sr₄Bi₃ (structure by analogy)", "solid Sr₄Zn₅₁ from the Materials Project", "solid Sr₂ZnP₂ from Alexandria", "solid SrZn₂P₂ from the Materials Project"]}}, "structure": {"cell": {"a": 7.585, "b": 4.484, "c": 9.378, "beta": 106.74}, "sites": [["Sr", "2e", 0.1946, 0.25, 0.3932], ["Sr", "2e", 0.2259, 0.25, 0.9733], ["Zn", "2e", 0.5191, 0.25, 0.74], ["Bi", "2e", 0.6938, 0.25, 0.3014], ["P", "2e", 0.8286, 0.25, 0.8235]], "relaxed_in": "r²SCAN+rVV10", "starting_structure": "a calculated one from the Alexandria database"}, "ground_state": {"method": "r²SCAN+rVV10", "program": "our DFT code", "energy_above_hull_meV_per_atom": 3, "magnetic_order": "none"}, "notes_on_the_results": {"notes": ["Aligned by the mean electrostatic potential, HSE06's valence-band top lies 0.18 eV below r²SCAN+rVV10's, and its conduction-band bottom 0.12 eV above r²SCAN+rVV10's, whose gap is 0.54 eV with the supercell's settings. These values leave out spin–orbit coupling, which narrows the ground state's gap by 0.14 eV. Unless it is said below, a deep level stays put while those edges move, so its depth changes by that edge's shift.", "The level (+1/0) is shallow: no supercell had that charge, and a hydrogen-like model with a calculated band mass of 0.18 free-electron masses binds it by under 0.01 eV.", "At a charge of +1, its 2 nearest Zn (at first 2.73 Å away) move about 0.1 Å inwards.", "At a charge of +3 it or the atoms near it can rearrange, but the best such structure that was found misses being stable by 0.70 eV where it comes nearest: its 2 nearest Zn (at first 2.73 Å away) move about 0.45 Å outwards.", "These energies put the crystal 3 meV per atom above its competing phases of other formulas, which is within the functional's error, so it is taken as level with them, which narrows the chemical potentials' range or fixes them.", "No run was made at a charge of 0, so a deeper state there isn't ruled out. No run was made at a negative charge, since the search stops where PBEsol shows no level of the defect's own for more electrons, so such a state isn't ruled out.", "A separate search, for the crystal's doping limits, found this defect lower, with a formation energy at the valence-band top of 3.44 eV at a charge of −1. So which charges are stable isn't settled, nor is any level or energy that this undercuts. With the Fermi level at the conduction-band bottom, P on Bi's site and a distant vacancy of P together cost 0.8 eV less, so there this vacancy may turn into such a pair.", "These numbers aren't settled, and are only for information. The charges that came out stable are +1 and 0. Counted from the valence-band top, the runs put the level (+1/0) at 0.83 eV."]}, "run_times": {"this_property": ["Our DFT code, r²SCAN single point, 2 runs (10 atoms): 10 s (36 k-points) and 22 s (120 k-points) on 4 vCPUs (AMD EPYC).", "Our DFT code, r²SCAN single point with band energies (10 atoms, 72 k-points, bands at 134 k-points): 13 s on 16 vCPUs (AMD EPYC).", "Our DFT code, r²SCAN single point with band energies, 2 runs (10 atoms, 72 k-points): 16 s (bands at 16 k-points) and 16 s (bands at 15 k-points) on 4 vCPUs (AMD EPYC).", "Our DFT code, HSE06 single point with band energies (10 atoms, 50 k-points, bands at 1 k-point): 1.7 min on 16 vCPUs (AMD EPYC).", "Our DFT code, r²SCAN single point with band energies (10 atoms, 72 k-points, bands at 4 k-points): 19 s on 4 vCPUs (Intel Xeon).", "Our DFT code, r²SCAN DFPT Γ-point phonons, permittivity and Born charges with their ground state (10 atoms, 120 k-points, further k-points of its own for the field's response): 1.9 min on 16 vCPUs (AMD EPYC).", "pydefect, finite-size charge corrections, 10 runs: 2 to 3 s each on 4 vCPUs, summing to 21 s.", "Its runs, timed or not, include those on the perfect crystal, and any on an element, but not those behind its hull of competing phases."]}}